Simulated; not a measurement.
{"material": "P6₃/mmc NbSe₂(0001) on Pm-3m TbMg(111)", "family": "joints between two conductors", "design": {"substrate": "TbMg", "film": "NbSe2", "fit": 1}, "method": "One abrupt interface between two stoichiometric slabs in vacuum, at 0 K, with the film strained to the substrate. Indices are on the axes of each space group's standard setting. Each crystal was relaxed beforehand in r²SCAN+rVV10 in VASP. The learned potential PET-MAD ranked its faces and endings, and with D3 chose the arrangement, and but for magnetic metals and some other magnets set the film's thinning and inner displacements and each slab's far face, which DFT holds as they are. r²SCAN+rVV10 in our DFT code (PAW, 480 eV, dipole correction) relaxed up to 6 Å on each side of the interface, and the same atoms of each slab alone, for up to three pairs of endings. The values are those of the pair with the highest work of separation less the cost of its two cuts, which is the potential's less what the bare slabs gain in DFT.", "check_against_measurements": {"summary": "The works were compared with published values for 30 pairs. The 6 pairs of solid elements, whose values rest on estimated surface energies, were 0.27 J/m² off (root mean square), but the 24 of a metal on a carbide, nitride or boride, mostly measured as liquid drops and then raised by 28% (the median by which the solid metals' calculated surface energies exceed their liquids' measured surface tensions), were 1.3 J/m² too high on average, and their differences hardly beat predicting none (1.15 against 1.26 J/m²). The work functions of 41 faces, nearly all of elements, were 0.31 eV off, and 0.11 eV too low on average. Works between other compounds, and the distance, are unchecked. About a fifth of the library was added after this comparison: most of its magnets, ordered alloys and semimetals, every crystal of over 24 atoms, and those with Pr, Nd or a noble gas.", "properties": {"work of separation": {"bar": "missed, with an error in a change of 1.18 J/m², against a bar of 0.45 and 1.44 for predicting no change", "least_change_taken_as_resolved": "1.45 J/m²"}, "contact potential": {"bar": "missed, with an error in a change of 0.41 eV, against a bar of 0.30 and 0.82 for predicting no change", "least_change_taken_as_resolved": "0.45 eV"}}}, "known_limit": "Where our DFT code holds a lanthanide's 4f shell in the core, it uses pslibrary's PAW files with an added f projector. That projector was set by agreement with VASP, so a repeat in VASP isn't wholly independent.", "warnings": ["The 4f electrons of Tb are held in the core, as for a trivalent atom, by pslibrary's PAW files with an added f projector that was set by agreement with VASP.", "Nothing tests how far the two crystals would react in time, or whether this interface could be grown. Other faces, endings or oxygen contents can give very different values."], "substrate": {"formula": "TbMg", "space_group": "Pm-3m", "lattice_lengths_A": [3.788, 3.788, 3.788], "face": "(111)", "cells_in_the_ending": 1, "outer_planes_before_relaxing": "Mg, Tb at 1.1 Å, Mg at 2.2 Å", "on_the_relaxed_bare_face": "each element's outermost atom lies at a depth of 0.0 Å for Mg and 1.1 Å for Tb", "bare_work_function_eV": 3.54}, "film": {"formula": "NbSe2", "space_group": "P6_3/mmc", "lattice_lengths_A": [3.467, 3.467, 12.687], "face": "(0001)", "cells_in_the_ending": 1, "outer_planes_before_relaxing": "Se, Nb at 1.7 Å", "on_the_relaxed_bare_face": "each element's outermost atom lies at a depth of 0.0 Å for Se and 1.7 Å for Nb", "note": "The lattice lengths are the unstrained crystal's, and the bare levels the strained film's.", "bare_work_function_eV": 5.81}, "fit": "7 cells of NbSe₂(0001) on 3 of TbMg(111), with [1-540] along [1-21], in 74.6 Å² and 78 atoms; the film is strained by +1.2% and +1.2% in the plane and −0.8% along its normal", "values": {"work_of_separation_J_per_m2": 2.39, "shortest_distance_across_A": 2.62, "contact_potential_eV": 2.27}, "standard_errors": {}, "definitions": {"work_of_separation_J_per_m2": "The energy to part the interface into two relaxed slabs, with the film still strained.", "shortest_distance_across_A": "The shortest distance between an atom of the substrate and one of the film.", "contact_potential_eV": "The film's work function less the substrate's, on the bare faces that join."}, "search": ["the learned potential PET-MAD, with D3's dispersion, relaxed 32 placings of 2 pairs of endings, and has a work of separation of 2.49 J/m² for this one", "TbMg ends, before relaxing and in one cell of its face, in Mg, Tb at 1.1 Å, Mg at 2.2 Å", "NbSe₂ ends, before relaxing and in one cell of its face, in Se, Nb at 1.7 Å", "the potential has no spin, and was given Y in place of Tb"], "other_endings": ["in the same DFT with TbMg ending in Tb, Mg at 1.1 Å, Tb at 2.2 Å, which ranks 0.16 J/m² behind: contact potential +3.07 eV and work of separation 2.22 J/m², with a bare work function of 2.75 eV for TbMg and Se–Tb nearest across (its joined cell's furthest atom, of Tb, moved 0.94 Å)"], "bonding": "shortest distance across 2.62 Å (Se–Mg, the film's atom first); contacts within 1.17 times their covalent radii and 0.7 Å of both atoms' shortest: Se–Mg 12.1 per nm² at 2.62–2.80 Å, Se–Tb 12.1 per nm² at 2.84–3.05 Å", "structure": {"cell_A": [[0.0, 9.28, 0.0], [-8.037, -4.64, 0.0], [0.0, 0.0, 38.4]], "symbols": "Tb Mg Tb Mg Tb Mg Tb Mg Tb Mg Tb Mg Tb Mg Tb Mg Tb Mg Tb Mg Tb Mg Tb Mg Tb Mg Tb Mg Tb Mg Tb Mg Tb Mg Tb Mg Se Nb Se Se Nb Se Se Nb Se Se Nb Se Se Nb Se Se Nb Se Se Nb Se Se Nb Se Se Nb Se Se Nb Se Se Nb Se Se Nb Se Se Nb Se Se Nb Se", "substrate_atoms": 36, "positions_from_the_learned_potential_A": [[-5.36, -0.01, 7.67], [-5.36, 3.09, 8.65], [-2.68, 1.54, 9.68], [-5.36, -0.0, 10.84], [-5.36, 3.09, 11.93], [-2.68, 1.55, 13.01], [-5.36, 0.0, 14.11], [-5.35, 3.02, 15.41], [-2.61, 1.61, 16.32], [-5.35, -0.01, 16.99], [-4.98, 2.31, 19.02], [-1.71, 1.36, 19.43], [-0.0, 9.27, 7.67], [-0.0, 3.09, 8.65], [-5.36, 6.18, 9.68], [-0.0, 9.28, 10.84], [-0.0, 3.09, 11.93], [-5.36, 6.19, 13.01], [-8.04, 4.64, 14.11], [-7.96, -1.51, 15.43], [-5.34, 6.09, 16.32], [-8.04, -4.62, 17.32], [-7.53, -0.8, 19.03], [-6.01, 5.48, 19.42], [-2.68, 4.63, 7.67], [-2.68, 7.73, 8.65], [-0.0, 6.18, 9.68], [-2.68, 4.64, 10.84], [-2.68, -1.55, 11.93], [0.0, 6.19, 13.01], [-2.68, 4.64, 14.11], [-2.73, -1.5, 15.44], [-0.06, 6.23, 16.32], [-2.67, 4.66, 17.59], [-3.55, -1.45, 19.04], [-0.29, 7.14, 19.42], [-1.15, 3.33, 30.73], [-2.68, 4.65, 29.08], [-1.15, 3.33, 27.44], [-3.09, 2.65, 24.48], [-2.67, 4.65, 22.88], [-3.08, 2.71, 21.19], [-3.44, 0.68, 30.73], [-4.97, 2.0, 29.08], [-3.44, 0.68, 27.44], [-5.35, 0.01, 24.48], [-4.98, 1.95, 22.81], [-5.35, 0.01, 20.93], [-0.0, 0.01, 30.73], [-1.53, 1.34, 29.08], [-8.03, -4.62, 27.44], [-1.92, -0.67, 24.46], [-1.56, 1.34, 22.87], [-1.88, -0.68, 21.18], [-5.74, -1.98, 30.73], [-7.27, -0.65, 29.08], [-5.74, -1.97, 27.44], [-7.66, -2.61, 24.47], [-7.21, -0.63, 22.82], [-7.68, -2.64, 21.18], [-2.3, 6.64, 30.73], [-3.82, -1.31, 29.08], [-2.29, 6.65, 27.44], [-4.2, 6.02, 24.48], [-3.86, -1.28, 22.82], [-4.14, 5.98, 21.19], [-6.89, 1.34, 30.73], [-0.38, 7.31, 29.08], [-6.89, 1.34, 27.44], [-0.72, 5.29, 24.48], [-0.35, 7.27, 22.87], [-0.78, 5.27, 21.19], [-4.59, 3.99, 30.73], [-6.12, 5.32, 29.08], [-4.59, 3.99, 27.44], [-6.47, 3.32, 24.46], [-6.1, 5.35, 22.87], [-6.48, 3.36, 21.17]], "relaxed_positions_A": [[-5.36, -0.01, 7.67], [-5.36, 3.09, 8.65], [-2.68, 1.54, 9.68], [-5.36, -0.0, 10.84], [-5.36, 3.09, 11.93], [-2.68, 1.55, 13.01], [-5.36, 0.0, 14.11], [-5.36, 3.04, 15.4], [-2.61, 1.59, 16.32], [-5.36, 0.02, 16.99], [-4.96, 2.31, 19.02], [-1.73, 1.36, 19.43], [-0.0, 9.27, 7.67], [-0.0, 3.09, 8.65], [-5.36, 6.18, 9.68], [-0.0, 9.28, 10.84], [-0.0, 3.09, 11.93], [-5.36, 6.19, 13.01], [-8.04, 4.64, 14.11], [-7.98, -1.51, 15.41], [-5.36, 6.11, 16.31], [-8.02, -4.63, 17.3], [-7.53, -0.8, 19.02], [-5.99, 5.48, 19.43], [-2.68, 4.63, 7.67], [-2.68, 7.73, 8.65], [-0.0, 6.18, 9.68], [-2.68, 4.64, 10.84], [-2.68, -1.55, 11.93], [0.0, 6.19, 13.01], [-2.68, 4.64, 14.11], [-2.74, -1.5, 15.41], [-0.08, 6.23, 16.31], [-2.68, 4.64, 17.58], [-3.57, -1.46, 19.03], [-0.3, 7.12, 19.43], [-1.16, 3.34, 30.78], [-2.68, 4.66, 29.13], [-1.15, 3.34, 27.49], [-3.08, 2.65, 24.51], [-2.67, 4.66, 22.91], [-3.1, 2.71, 21.22], [-3.45, 0.69, 30.78], [-4.98, 2.01, 29.13], [-3.45, 0.69, 27.49], [-5.35, 0.01, 24.48], [-4.98, 1.97, 22.85], [-5.35, 0.01, 20.99], [-0.01, 0.02, 30.78], [-1.54, 1.35, 29.13], [-8.04, -4.61, 27.49], [-1.91, -0.67, 24.49], [-1.56, 1.33, 22.88], [-1.89, -0.68, 21.18], [-5.75, -1.97, 30.78], [-7.28, -0.64, 29.13], [-5.75, -1.96, 27.49], [-7.66, -2.63, 24.49], [-7.24, -0.64, 22.85], [-7.68, -2.63, 21.18], [-2.3, 6.65, 30.78], [-3.83, -1.3, 29.13], [-2.3, 6.66, 27.49], [-4.2, 6.01, 24.52], [-3.84, -1.29, 22.85], [-4.14, 5.99, 21.21], [-6.9, 1.35, 30.78], [-0.39, 7.32, 29.13], [-6.89, 1.35, 27.49], [-0.73, 5.3, 24.51], [-0.35, 7.28, 22.88], [-0.78, 5.26, 21.21], [-4.6, 4.0, 30.78], [-6.13, 5.33, 29.13], [-4.6, 4.0, 27.49], [-6.48, 3.33, 24.49], [-6.1, 5.36, 22.88], [-6.48, 3.35, 21.19]], "largest_force_eV_per_A": 0.047}, "run_times": ["structure search with the learned potential PET-MAD and D3 (78 atoms): 141 s on 16 vCPUs (AMD EPYC).", "r²SCAN+rVV10 relaxation of a slab in our DFT code, 5 runs (36 to 78 atoms): 20 to 173 s each on 16 vCPUs (AMD EPYC, Intel Xeon).", "r²SCAN+rVV10 single point of a slab in our DFT code, 5 runs (36 to 78 atoms): 29 to 299 s each on 16 vCPUs (AMD EPYC, Intel Xeon)."]}